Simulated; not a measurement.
{"formula": "Ti5O2", "space_group": "C2/c", "property": "relaxed structure and formation energy", "method": {"name": "r²SCAN", "program": "dft", "known_error": "On compounds other than oxides and halides in our tests, it missed measured formation enthalpies by 0.06 eV per atom and volumes by 1.6% on average. Its competing phases and elements may have used any of our builds. Put on one zero, their energies agreed within 0.13 meV per atom in nine of ten, but about one magnetic run in fifty ended in another state."}, "notes": ["A learned potential took the relaxation's first steps, and DFT finished it. No distortion of lower symmetry was looked for, except any that an order of spins or orbitals brings, so the crystal may be unstable against one.", "The hull is built from a list of measured and predicted phases of these elements, in the same method. Most of those were relaxed by a learned potential and then loosely by DFT, which in a few left the potential's cell as it was.", "In our tests the cohesive energies of 22 transition metals missed by 0.4 eV per atom on average, and a compound carries its elements' errors in proportion.", "The states at the Fermi level are averaged over about 0.1 eV.", "A label such as Ti1 counts that element's sites, in the structure's order.", "The formation energy is relative to ω-Ti (lower in r²SCAN than its usual form) and O₂ molecules.", "Our list of phases has no other structure of this formula, so none was compared."], "structure": {"cell": {"a": 12.993, "b": 5.17, "c": 5.594, "beta": 105.4}, "sites": [["Ti", "4e", 0, 0.0964, 0.25], ["Ti", "8f", 0.1028, 0.4192, 0.9524], ["Ti", "8f", 0.1991, 0.0828, 0.6528], ["O", "8f", 0.151, 0.2477, 0.3003]], "relaxed_in": "r²SCAN", "before_relaxation": {"source": "a calculated one from the Open Quantum Materials Database", "space_group": "C2/c", "cell": {"a": 13.007, "b": 5.163, "c": 5.595, "beta": 105.5}, "sites": [["Ti", "4e", 0, 0.0921, 0.25], ["Ti", "8f", 0.1019, 0.4183, 0.9503], ["Ti", "8f", 0.199, 0.0838, 0.6531], ["O", "8f", 0.1506, 0.2482, 0.2995]]}}, "values": {"formation_energy_eV_per_atom": -1.711, "energy_above_hull_meV_per_atom": 15, "cohesive_energy_eV_per_atom": 5.87, "band_gap_eV": 0.0, "states_at_fermi_level_per_eV_per_atom": 0.39, "unenhanced_sommerfeld_coefficient_mJ_per_K2_per_mol_of_atoms": 0.92, "density_g_per_cm3": 4.98, "volume_Å3_per_atom": 12.94, "magnetic_order": "none", "dimensions_of_bonding": 3, "is_polar": false, "nearest_neighbours_Å": {"Ti–O": 2.06}, "neighbours": {"Ti1": "2 O at 2.06 Å (135° apart) and 12 Ti at 2.92 to 3.06 Å", "Ti2": "2 O at 2.08 and 2.09 Å (133° apart) and 12 Ti at 2.91 to 3.06 Å", "Ti3": "3 O (1 at 2.07 and 2 at 2.09 Å) and 12 Ti at 2.91 to 2.98 Å", "O": "6 Ti at 2.06 to 2.09 Å [OTi₆ octahedron]"}, "lowest_mixture_of_other_formulas": [{"formula": "Ti3O", "space_group": "Cmmm", "share_of_atoms": 0.571, "formation_energy_eV_per_atom": -1.531, "structure_is_from": "our own calculations"}, {"formula": "Ti2O", "space_group": "Pnnm", "share_of_atoms": 0.429, "formation_energy_eV_per_atom": -1.986, "structure_is_by_analogy": true}], "energy_above_that_mixture_meV_per_atom": 15}, "notes_on_the_results": {"notes": ["Through their 2 O, Ti1 and Ti2 each share corners with 10 Ti (Ti–O–Ti 88 to 180°). Through its 3 O, Ti3 shares an edge with 1 Ti, and corners with 13 Ti (Ti–O–Ti 88 to 180°).", "The Ti₃O in the mixture lies 6 meV per atom below a measured form, which is in space group P-31c (COD 1529954).", "The relaxed crystal is itself among the listed phases, one from OQMD.", "No lower state came from starting with parallel spins."]}, "run_times": {"relaxation_and_ground_state": ["The learned potential PET-MAD, first guess at the structure, which DFT may not use (14 atoms): 8 s on 4 vCPUs (Intel Xeon).", "r²SCAN single point, 2 runs (14 atoms): 13 s (200 k-points, light settings) and 23 s (60 k-points, spin-polarised) on 4 vCPUs (AMD EPYC).", "r²SCAN single point, 3 runs (14 atoms): from 10 s (200 k-points, spin-polarised, light settings) to 14 s (540 k-points) on 16 vCPUs (AMD EPYC), summing to 35 s.", "r²SCAN relaxation (14 atoms, 243 k-points, 6 steps): 18 s on 16 vCPUs (AMD EPYC).", "r²SCAN single point with band energies (14 atoms, 240 k-points, bands at 346 k-points): 18 s on 16 vCPUs (AMD EPYC).", "Together these used 22 vCPU-minutes."]}}